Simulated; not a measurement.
{"title": "The binding of Mn–Mn pairs in Cu", "host": {"structure": "face-centred cubic", "space_group": "Fm-3m (225)", "sites_in_the_supercell": 108, "its_shortest_side_Å": 10.7}, "method": "Plane-wave PAW DFT in VASP 6.6.1, at 0 K and with no zero-point energy, in one periodic supercell of the ideal crystal. The learned potential PET-MAD proposed starts, and r²SCAN relaxed them. PBEsol and RPBE are single points on those structures, scaled to each one's own volume, and might themselves prefer others. All three share r²SCAN's corrections for a denser k-mesh and for elastic images. Relaxations were at a fixed lattice, at 420 eV on a 2×2×2 shifted mesh. The pairs' began shaken, and any symmetry that they nearly ended with was then made exact. The guests' values are from final single points at 500 eV, on a 4×4×4 shifted mesh, with Gaussian smearing of 0.2 eV extrapolated to none. The denser mesh is 6×6×6 shifted, with r²SCAN's density held, so VASP warns of its stress and forces, which aren't used. The potential relaxed 16 placings of the pair, and r²SCAN 3 of those: the nearest few, and the potential's lowest. So a lower form, or a bound one further apart, can have been missed. Alone, Mn was relaxed with spin. The pairs were relaxed with spin, with their two moments both parallel and opposed. A run with spin began with a few cycles of PBEsol+U, which aren't meant to converge, so that its moments started full. No value has a U.", "definitions": "A binding energy is the total energy of the two lone guests' cells, less that of the pair's cell and the perfect one, so it's positive where they attract. It's corrected for each cell's elastic energy with its periodic images, by point dipoles in an anisotropic continuum, from r²SCAN's stresses and stiffness in all three methods. Each guest is on the site that r²SCAN found lowest for it alone, of those listed as tried, and may shift in a pair. Only the lowest place of each sort is given, and another, such as a second kind of void, can lie within 0.03 eV. The host lacks only the atoms that the guests replace. No further vacancy, antisite or third guest takes part, and nothing precipitates, though any of those may lie far lower. Spins are collinear, with no spin–orbit coupling. A relaxation volume is that by which the free crystal would swell, and a moment is that in the atom's own sphere. A guest's neighbours are the host's atoms up to 0.35 Å beyond its nearest. A lone guest's offset of under 0.1 Å from its site may only be left from a shaken start.", "lab_check": "Pairs of two substitutional guests narrowly missed one of our marks against measurements. For five first-neighbour pairs of In in Cu and Ag, measured by perturbed angular correlation (tabulated by Baumvol et al., Phys. Rev. B 22, 5115), r²SCAN's mean error is 0.032 eV, or 29% of their mean binding, where the mark was 30%. But its mean error in their differences is 78% of the mean difference, where the mark was 70%. The sign is right in those five, and in five of six others of In in Ag (measured by Sternik and Królas). The sixth, In–Mn, attracts in the lab, while r²SCAN finds next to no binding. No other host, and no non-metal guest, was checked.", "known_errors": "The cell's size is probably the largest error. Going from 108 to 256 atoms moved r²SCAN's binding energy of the closest pair by 0.004 eV (2%) for Al–Al in Cu and 0.005 (10%) for Cu–Cu in Al, but by 0.08 (48%) for Ti–O in Al, whose greatest fell by 0.06 (60%). So one of under about 0.1 eV may be the cell's, even where the methods agree. Relaxing at the coarser settings can leave 0.02 eV, which is 20% of a weak binding of 0.1 eV. In five cases, denser meshes moved r²SCAN's by up to 0.024 eV (at most 14% of a case's largest), and the other two methods', with the shared correction, by up to 0.04 (at most 42%). In two, a higher cutoff with harder datasets moved them by up to 0.008 eV (5%). Those tests moved a lone guest's relaxation volume by up to 1.3 Å³ (20%). A harder search with the same potential, from another seed, found no lower pair in 6 of 6 cases. All these tests were in Al or Cu, but for one of the self-consistent mesh in Mo. Halving the smearing moves a binding energy by 0.005 eV on average (5% of a weak one), and by up to 0.025. No second code has repeated these values.", "host's_volume_per_atom_Å³": {"r²SCAN": 11.39, "PBEsol": 11.31, "RPBE": 12.41}, "lone_guests_in_r²SCAN": {"Mn": {"site": "in place of Cu", "neighbours_Å": "12 Cu at 2.56", "off_its_site_Å": 0.0, "Bader_charge": 0.72, "moment_μB": 3.93, "relaxation_volume_Å³": 3.6, "principal_elastic_dipoles_eV": [3.7, 3.7, 3.7]}}, "pairs": [{"distance_Å": 2.58, "binding_energy_eV": {"r²SCAN": -0.014, "PBEsol": 0.093, "RPBE": 0.034}, "of_which_the_corrections_eV": {"for_images": 0.004, "to_the_densest_mesh": 0.005}, "r²SCAN": {"their_sites'_distance_Å": 2.53, "shared_neighbours": 4, "change_in_relaxation_volume_Å³": -0.5, "host's_largest_move_Å": 0.05, "first Mn": {"neighbours_Å": "5 Cu at 2.55, 2 Cu at 2.56, 4 Cu at 2.58", "off_its_site_Å": 0.02, "Bader_charge": 0.66, "moment_μB": 3.88}, "second Mn": {"neighbours_Å": "5 Cu at 2.55, 2 Cu at 2.56, 4 Cu at 2.58", "off_its_site_Å": 0.02, "Bader_charge": 0.66, "moment_μB": -3.88}, "other_orders_of_the_moments": [{"moments_μB": [3.89, 3.89], "eV_above": 0.123}]}}, {"distance_Å": 3.55, "binding_energy_eV": {"r²SCAN": 0.04, "PBEsol": 0.04, "RPBE": 0.042}, "of_which_the_corrections_eV": {"for_images": 0.004, "to_the_densest_mesh": 0.008}, "r²SCAN": {"their_sites'_distance_Å": 3.57, "shared_neighbours": 4, "change_in_relaxation_volume_Å³": -0.2, "host's_largest_move_Å": 0.05, "first Mn": {"neighbours_Å": "4 Cu at 2.55, 8 Cu at 2.56", "off_its_site_Å": 0.01, "Bader_charge": 0.72, "moment_μB": 3.92}, "second Mn": {"neighbours_Å": "4 Cu at 2.55, 8 Cu at 2.56", "off_its_site_Å": 0.01, "Bader_charge": 0.72, "moment_μB": 3.92}, "other_orders_of_the_moments": [{"moments_μB": [3.93, -3.93], "eV_above": 0.036}]}}, {"distance_Å": 4.39, "binding_energy_eV": {"r²SCAN": 0.018, "PBEsol": 0.047, "RPBE": 0.036}, "of_which_the_corrections_eV": {"for_images": 0.005, "to_the_densest_mesh": 0.007}, "r²SCAN": {"their_sites'_distance_Å": 4.37, "shared_neighbours": 2, "change_in_relaxation_volume_Å³": -0.2, "host's_largest_move_Å": 0.04, "first Mn": {"neighbours_Å": "4 Cu at 2.55, 8 Cu at 2.56", "off_its_site_Å": 0.01, "Bader_charge": 0.72, "moment_μB": 3.92}, "second Mn": {"neighbours_Å": "4 Cu at 2.55, 8 Cu at 2.56", "off_its_site_Å": 0.01, "Bader_charge": 0.72, "moment_μB": 3.92}, "other_orders_of_the_moments": [{"moments_μB": [3.93, -3.93], "eV_above": 0.029}]}}], "greatest_binding_energy_of_these_eV": {"r²SCAN": 0.04, "PBEsol": 0.093, "RPBE": 0.042}, "the_methods'_agreement": {"the_closest_form": "is within 0.02 eV of no binding in r²SCAN; attracts in PBEsol and RPBE", "each_method's_lowest_form": "attracts in r²SCAN, PBEsol and RPBE", "methods_that_prefer_another_form_than_r²SCAN's_by_over_0.02_eV": ["PBEsol"]}, "pairing_constant": {"about": "The number of pairs over the product of the lone guests' numbers, all three counted per host atom, in a dilute solution at equilibrium. It's summed over the listed forms that bind, each by its number of orientations, and has no vibrational or magnetic entropy, so it's good only to an order of magnitude at best. It's less sure where a lone guest rattles on its site, as F does in Cu, whose 24 orientations could as well count as one. The guests may not move fast enough to reach it.", "log10_at_100_°C": {"r²SCAN": 1.5, "PBEsol": 2.2, "RPBE": 1.8}, "log10_at_400_°C": {"r²SCAN": 1.3, "PBEsol": 1.8, "RPBE": 1.6}}, "atoms_near_r²SCAN's_lowest_pair_Å": "Mn 0.00 0.00 0.00; Mn -3.55 0.00 0.00; Cu -1.78 1.83 0.00; Cu -1.78 0.00 1.83; Cu -1.78 -1.83 0.00; Cu -1.78 0.00 -1.83; Cu 0.02 1.81 1.81; Cu -3.57 1.81 1.81; Cu 0.02 -1.81 1.81; Cu 0.02 1.81 -1.81; Cu -3.57 -1.81 1.81; Cu -3.57 1.81 -1.81; Cu 0.02 -1.81 -1.81; Cu -3.57 -1.81 -1.81; Cu 1.82 1.81 0.00; Cu 1.82 0.00 1.81; Cu -5.37 1.81 0.00; Cu 1.82 -1.81 0.00; Cu -5.37 0.00 1.81; Cu 1.82 0.00 -1.81; Cu -5.37 -1.81 0.00; Cu -5.37 0.00 -1.81", "run_times": ["a reference's energy against its size, by r²SCAN in VASP (1 atoms): 138 s on 32 vCPUs (AMD EPYC).", "a reference's energy against its size, by PBEsol in VASP (1 atoms): 50 s on 32 vCPUs (AMD EPYC).", "a reference's energy against its size, by RPBE in VASP (1 atoms): 55 s on 32 vCPUs (AMD EPYC).", "a relaxation by r²SCAN at the quick settings, in VASP, 8 runs (108 atoms): 539 to 10,480 s each on 32 vCPUs (AMD EPYC, Intel Xeon).", "the strained host, for its stiffness, by r²SCAN in VASP, 6 runs (1 atoms): 391 to 592 s each on 32 vCPUs (AMD EPYC).", "tests of the perfect cell for a distortion and a moment, by r²SCAN in VASP (108 atoms): 4,659 s on 32 vCPUs (AMD EPYC).", "a single point by r²SCAN at the final settings, and on a denser mesh with its density held, in VASP, 8 runs (108 atoms): 1,331 to 26,145 s each on 32 vCPUs (AMD EPYC, Intel Xeon).", "a search with the learned potential PET-MAD, 2 runs: 42 to 63 s each on 8 vCPUs (AMD EPYC, Intel Xeon).", "a single point by PBEsol at the final settings, in VASP, 5 runs (108 atoms): 366 to 6,928 s each on 32 vCPUs (AMD EPYC, Intel Xeon).", "a single point by RPBE at the final settings, in VASP, 5 runs (108 atoms): 449 to 10,106 s each on 32 vCPUs (AMD EPYC, Intel Xeon)."]}